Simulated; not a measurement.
{"formula": "FeSb", "space_group": "Pmma", "property": "Mössbauer parameters", "of": {"nucleus": "121Sb"}, "method": {"name": "r²SCAN+rVV10", "program": "dft", "known_error": "In our tests its isomer shifts missed 16 measured ones by 0.5 mm/s on average, and its quadrupole couplings missed 83 measured ones of various elements, three of them Sb's, by 10% in the median."}, "notes": ["The parameters are for atoms at rest. Velocities are for the γ ray of 37.13 keV. The coupling is eQVzz, for the ground level's tabulated quadrupole moment Q of −543 mb (Stone, IAEA, INDC(NDS)-0833, 2021). A site's number counts its element's sites in the structure's order.", "The hyperfine field rests on the calculated magnetic order, leaves out its orbital and dipolar parts, and isn't given as a value. At Sb in Pd₂MnSb it was 15% too large (Phys. Rev. C 13, OSTI 7362589).", "The isomer shift is against InSb, from the density at the nucleus by a straight line that is fitted to the measured shifts of 16 sites. In our tests that line put InSb itself at +0.47 mm/s, and not at zero. How well it ranks similar crystals hasn't been tested.", "Spin–orbit coupling is left out, which can move the gradients at and beside Sb. In our tests it moved some heavy elements' by next to nothing, and Bi's in Bi₂Se₃ by over half.", "The gradients are those of the magnetic state, whose order, uneven filling of the orbitals or slight distortion can give a site a gradient or an asymmetry that the structure's symmetry forbids.", "The remaining notes are on the crystal's structure and ground state.", "r²SCAN puts the magnetic metals Cr, Fe and Co too low in energy beside many of their compounds, so one that has been made can seem unstable, most of all where that element is among its competing phases.", "r²SCAN+rVV10 can give a metal moments that are too large, or that the real one lacks, and can choose the wrong order."], "caution": "The crystal's structure or ground state is in some doubt; see the notes after the results.", "structure": {"cell": {"a": 5.145, "b": 4.124, "c": 7.403}, "sites": [["Fe", "2a", 0, 0, 0], ["Fe", "2f", 0.25, 0.5, 0.0988], ["Sb", "2e", 0.25, 0, 0.3302], ["Sb", "2f", 0.25, 0.5, 0.7567]], "relaxed_in": "r²SCAN+rVV10", "starting_structure": "a calculated one from the Open Quantum Materials Database"}, "values": {"sites": {"Sb1": {"isomer_shift_mm_per_s": -2.33, "quadrupole_coupling_mm_per_s": -8.92, "Vzz_1e21_V_per_m2": 20.3, "asymmetry": 0.52, "Vzz_axis": "along a", "contact_hyperfine_field_T": null}, "Sb2": {"isomer_shift_mm_per_s": -2.38, "quadrupole_coupling_mm_per_s": 11.89, "Vzz_1e21_V_per_m2": -27.1, "asymmetry": 0.23, "Vzz_axis": "along c (towards a neighbouring Fe)", "contact_hyperfine_field_T": null}}, "mean_isomer_shift_mm_per_s": -2.36}, "ground_state": {"method": "r²SCAN+rVV10", "program": "dft", "energy_above_hull_meV_per_atom": 95, "magnetic_order": "ferromagnetic", "kind_of_order_is_decided_in_this_method": false}, "notes_on_the_results": {"notes": ["At Sb1 the calculation gives a contact hyperfine field of +38.4 T, counted as positive along the crystal's net spin moment.", "At Sb2 the calculation gives a contact hyperfine field of +28.3 T, counted as positive along the crystal's net spin moment.", "By Löwdin's projections, Sb1's valence shell holds 1.83 s and 3.40 p electrons, of which the p orbital along the axis of Vzz holds 1.00 electrons, and the two across it 1.20 each on average; Sb2's valence shell holds 1.82 s and 3.43 p electrons, of which the p orbital along the axis of Vzz holds 1.28 electrons, and the two across it 1.07 each on average. These counts move charge from anions to cations, so they compare only between sites with like neighbours, and to about 0.03 electron. In our tests such counts followed large changes of a gradient, but not always those of about 10%. In a few test crystals an s electron was worth about −19 mm/s of shift, and a p electron +1.", "The remaining notes are on the crystal's structure and ground state.", "Another structure of this formula, one from the Materials Project in space group P6_3/mmc, lies 20 meV per atom below the crystal.", "The magnetic order is undecided, since the lowest states are too close to rank with confidence."]}, "run_times": {"this_property": ["r²SCAN+rVV10 single point with electric field gradients, 2 runs (8 atoms, spin-polarised): 26 s (1,188 k-points) and 2.5 min (2,464 k-points) on 16 vCPUs.", "r²SCAN+rVV10 single point (8 atoms, 600 k-points, spin-polarised): 68 s on 16 vCPUs (Intel Xeon).", "Together these used 64 vCPU-minutes."]}}